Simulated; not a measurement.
{"formula": "Fr3MnH6", "space_group": "Fm-3m", "property": "electric field gradients and quadrupole couplings", "method": {"name": "r²SCAN", "program": "dft", "known_error": "In our tests on 74 crystals, none a known magnet or with a U, 83 quadrupole couplings lay typically 10% from the measured ones, but small ones can be far off, and in four salts with nearly degenerate d orbitals Fe's Mössbauer splittings were mostly 1.6 to 3 times too large."}, "notes": ["The gradients are for atoms at rest. Vzz is the tensor's principal value of largest size. A coupling is the size of eQVzz/h, for the isotope's tabulated quadrupole moment Q (Stone, IAEA, INDC(NDS)-0833, 2021). A site's number counts its element's sites in the structure's order.", "The gradients are those of the magnetic state, whose order, uneven filling of the orbitals or slight distortion can give a site a gradient or an asymmetry that the structure's symmetry forbids. Where it makes a site's atoms differ, the largest is given. An NQR line leaves out the hyperfine field of that order, which would split it.", "Our tests had no ²H.", "The values leave out spin–orbit coupling.", "The remaining notes are on the crystal's structure and ground state.", "Nearly all the compounds of Fr from which the hull is built are copies of like elements' compounds, so a missing competing phase is likelier than usual.", "r²SCAN can give a metal moments that are too large, or that the real one lacks, and can choose the wrong order."], "values": {"sites": {"Fr1": {"Vzz_1e21_V_per_m2": 0.0}, "Fr2": {"Vzz_1e21_V_per_m2": 0.0}, "Mn": {"Vzz_1e21_V_per_m2": 0.0}, "H": {"Vzz_1e21_V_per_m2": 0.6, "asymmetry": 0.0, "Vzz_axis": "along ⟨100⟩ (towards a neighbouring Mn)", "isotope": "2H", "quadrupole_coupling_size_MHz": 0.041, "highest_NQR_line_MHz": 0.031}}}, "structure": {"cell": {"a": 9.469}, "sites": [["Fr", "4a", 0, 0, 0], ["Fr", "8c", 0.25, 0.25, 0.25], ["Mn", "4b", 0.5, 0.5, 0.5], ["H", "24e", 0.3139, 0, 0]], "relaxed_in": "r²SCAN", "starting_structure": "a guess, made by putting other elements into another crystal's structure, with its cell estimated from like compounds, by learned potentials and a fit to DFT's volumes"}, "ground_state": {"method": "r²SCAN", "program": "dft", "energy_above_hull_meV_per_atom": 46, "magnetic_order": "ferromagnetic"}, "notes_on_the_results": {"notes": ["Among the atoms of H, Vzz lies along 3 different directions."]}, "run_times": {"this_property": ["r²SCAN single point with electric field gradients, 2 runs (10 atoms, spin-polarised): 10 s (1,024 k-points) and 39 s (12×12×12 k-mesh) on 16 vCPUs."]}}